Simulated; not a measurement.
{"formula": "Ta13Sn3", "space_group": "Amm2", "property": "Mössbauer parameters", "of": {"nucleus": "119Sn"}, "method": {"name": "r²SCAN", "program": "dft", "known_error": "In our tests its isomer shifts missed 27 measured ones by 0.12 mm/s on average, and its splittings were typically a quarter off, and too large for tin(II)."}, "notes": ["The parameters are for atoms at rest. Velocities are for the γ ray of 23.87 keV. The splitting has the sign of eQVzz, for the excited level's tabulated quadrupole moment Q of −132 mb (Stone, IAEA, INDC(NDS)-0833, 2021). A site's number counts its element's sites in the structure's order.", "The isomer shift is against CaSnO₃ or SnO₂, from the density at the nucleus by a straight line that is fitted to the measured shifts of 27 sites. How well it ranks similar crystals hasn't been tested.", "Spin–orbit coupling is left out, which can move the gradients at and beside Ta and Sn. In our tests it moved some heavy elements' by next to nothing, and Bi's in Bi₂Se₃ by over half.", "Where the asymmetry is near 1, the signs and Vzz's axis say little."], "structure": {"cell": {"a": 6.906, "b": 9.202, "c": 9.404}, "sites": [["Ta", "2a", 0, 0, 0], ["Ta", "2a", 0, 0, 0.4897], ["Ta", "2b", 0.5, 0, 0.4943], ["Ta", "4c", 0.2445, 0, 0.2521], ["Ta", "4d", 0, 0.2449, 0.2518], ["Ta", "4e", 0.5, 0.2462, 0.2525], ["Ta", "8f", 0.2473, 0.2485, 0.4973], ["Sn", "2b", 0.5, 0, 0.0151], ["Sn", "4c", 0.2453, 0, 0.7382]], "relaxed_in": "r²SCAN", "starting_structure": "a calculated one from the Alexandria database"}, "values": {"sites": {"Sn1": {"isomer_shift_mm_per_s": 1.49, "quadrupole_splitting_mm_per_s": 0.76, "Vzz_1e21_V_per_m2": -8.23, "asymmetry": 0.84, "Vzz_axis": "along b"}, "Sn2": {"isomer_shift_mm_per_s": 1.48, "quadrupole_splitting_mm_per_s": -0.59, "Vzz_1e21_V_per_m2": 7.14, "asymmetry": 0.02, "Vzz_axis": "along its bonds to Sn and Ta"}}, "mean_isomer_shift_mm_per_s": 1.48}, "ground_state": {"method": "r²SCAN", "program": "dft", "energy_above_hull_meV_per_atom": 93, "magnetic_order": "none"}, "notes_on_the_results": {"notes": ["By Löwdin's projections, Sn1's valence shell holds 1.27 s and 2.98 p electrons, of which the p orbital along the axis of Vzz holds 1.07 electrons, and the two across it 0.95 each on average; Sn2's valence shell holds 1.28 s and 3.05 p electrons, of which the p orbital along the axis of Vzz holds 0.96 electrons, and the two across it 1.05 each on average. These counts move charge from anions to cations, so they compare only between sites with like neighbours, and to about 0.03 electron. In our tests an imbalance of under 0.2 electron followed the gradient poorly. In a few test crystals an s electron was worth about +3.6 mm/s of shift, and a p electron −0.4.", "The remaining notes are on the crystal's structure and ground state.", "The crystal lies 93 meV per atom above another structure of this formula, one from our own calculations in space group Pmmm."]}, "run_times": {"this_property": ["r²SCAN single point with electric field gradients, 2 runs (16 atoms): 17 s (288 k-points) and 38 s (640 k-points) on 16 vCPUs (AMD EPYC).", "r²SCAN single point (16 atoms, 288 k-points): 25 s on 16 vCPUs (AMD EPYC).", "Together these used 21 vCPU-minutes."]}}